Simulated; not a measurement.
{"formula": "LiFePO4", "space_group": "Pnma", "property": "an insulator's onset of absorption, refractive index and limiting solar efficiency", "method": {"name": "an absorption spectrum, starting from the crystal as relaxed in r²SCAN+U (U = 2.5 eV on Fe)", "program": "dft", "settings": {"gap": "own", "wavelength": 589, "thickness": 500}, "run_in": "r²SCAN+U", "by_quantity": ["optical gap: r²SCAN+U with independent particles and r²SCAN+U's gap, where absorption reaches 1 per μm", "birefringence: r²SCAN+U with independent particles and r²SCAN+U's gap, at 589 nm; in size", "birefringence: r²SCAN+U with independent particles and r²SCAN+U's gap, at long wavelengths; in size", "electronic permittivity: r²SCAN+U with independent particles and r²SCAN+U's gap; a mean over directions", "refractive index: r²SCAN+U with independent particles and r²SCAN+U's gap, at 589 nm; a mean over directions", "refractive index: r²SCAN+U with independent particles and r²SCAN+U's gap, at long wavelengths; a mean over directions"], "in_general": "Direct transitions are summed as independent particles, usually on r²SCAN's bands, and all are moved by one shift, to the chosen method's least direct gap. Excitons, local fields, phonons and spin–orbit coupling are left out. Abbe numbers are typically a quarter too high, and absorption near the edge is often only half the measured. The DFT code gives the shifted dielectric function and the gap's transitions, from few k-points, since it interpolates by k·p theory. Our own scripts work out the absorption, indices, Kane energy and a film's limiting efficiency under NREL's ASTM G173 spectrum.", "caveats": ["Iron's U was chosen here to suit measured enthalpies, one measured voltage and the measured band gap of Fe₂O₃."]}, "notes": ["In a magnet one shift for all transitions is crude, and those within an ion's own shell, which colour many such crystals, are missing."], "structure": {"cell": {"a": 10.317, "b": 6.009, "c": 4.688}, "sites": [["Li", "4a", 0, 0, 0], ["Fe", "4c", 0.2186, 0.25, 0.4716], ["P", "4c", 0.4063, 0.25, 0.9169], ["O", "4c", 0.044, 0.25, 0.7102], ["O", "4c", 0.4051, 0.25, 0.2419], ["O", "8d", 0.1651, 0.5462, 0.2843]], "relaxed_in": "r²SCAN+U (U = 2.5 eV on Fe)", "starting_structure": "a measured one from the Crystallography Open Database"}, "values": {"photon_energy_at_which_absorption_reaches_1_per_μm_in_eV": 3.59, "height_of_the_onset_of_absorption_above_the_band_gap_in_eV": 0.16, "Kane_energy_of_the_transition_across_the_least_direct_gap_in_eV": 0.01, "spread_of_the_onset_of_absorption_between_polarisations_in_eV": null, "absorption_coefficient_at_589_nm_in_per_μm": 0, "limiting_solar_efficiency_of_a_film_500_nm_thick_in_%": 0.4, "refractive_index_at_589_nm": 1.76, "refractive_index_at_589_nm_if_that_lies_below_the_direct_gap": 1.76, "long-wave_refractive_index_by_independent_particles": 1.74, "electronic_permittivity_by_independent_particles": 3.02, "birefringence_at_589_nm": 0.012, "birefringence_at_589_nm_if_that_lies_below_the_direct_gap": 0.012, "long-wave_birefringence_by_independent_particles": 0.014, "Abbe_number": 46.0}, "notes_on_the_results": {"notes": ["Optical spectrum by independent particles, in the DFT code with r²SCAN+U, without excitons, local fields, phonons or spin–orbit coupling. The least direct gap is the same as in r²SCAN+U, 3.46 eV. The band gap in r²SCAN+U is 3.43 eV, and without phonons nothing is absorbed between the two.", "The transition across r²SCAN+U's least direct gap, at Γ, is forbidden or nearly so: its Kane energy 2|p|²/m is under 0.01 eV. No transition at that point up to 3.0 eV higher has a mean Kane energy of 1 eV.", "Averaged over polarisations, absorption reaches 1 per μm (10⁴ cm⁻¹) at 3.59 eV, which is 0.16 eV above the band gap of 3.43 eV, and 10 per μm at 5.55 eV. At 589 nm (2.10 eV) there is none.", "Some polarisation reaches 1 per μm at 3.57 eV, but from 3.70 to 4.74 eV none does, and only at 4.85 eV do they all. So no spread is given. By axis, it is first reached at 3.57 eV along a, 4.75 eV along b and 3.57 eV along c. In between, the strongest absorption falls back to 0.00 per μm, at 4.00 eV.", "Up to 10 eV, the mean ε₂ has a peak of 0.84 at 6.1 eV.", "With the ions held, the mean permittivity is 3.02 in the static limit, for a long-wave index of 1.74 and a birefringence of 0.014. At 589 nm the mean refractive index is 1.76 (1.76 along a, 1.76 along b and 1.77 along c), with a birefringence of 0.012. The mean index rises by 0.0166 from 656 to 486 nm, for an Abbe number of 46.0.", "So wide a gap takes little sunlight: a film 500 nm thick would have a limiting efficiency of 0.4%."]}, "run_times": {"this_calculation": ["r²SCAN+U single point with independent-particle optics, 2 runs (28 atoms, 120 k-points, spin-polarised): 56 s (1 k-point for the optics, 61 empty bands) and 13 min (90 empty bands) on 16 vCPUs (AMD EPYC)."]}}